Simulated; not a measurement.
{"formula": "Cr5Se8", "space_group": "P-3m1", "property": "orbital make-up of the electronic states", "method": {"name": "r²SCAN, with Löwdin's projections of the states", "program": "our DFT code", "known_error": "In our tests on 61 crystals, our DFT code and VASP agreed within 0.05 eV on a centre and 1 point on a share nine times in ten, but another choice of orbitals often changes a share by 10 to 60% of itself, and typically moves a centre by 0.1 eV, or by 0.3 for an early metal's d and 0.7 for a metal's p."}, "notes": ["Our DFT code projects the states on free atoms' orbitals, made orthogonal by Löwdin's method, and our own script averages over energy, so counts and shares are approximate.", "A shell's centre is the mean energy of the middle 80% of its filled states, over all its element's atoms, and its marks are the means around their 10% and 90% points. Its count includes its share of the bonds, so a formally empty shell has one too.", "Energies are from the Fermi level, and states are counted down to −17 eV. A shell may have gaps between its marks, so its centre is a mean and needn't be a level. Weight in a distant band can pull a mark far out, and the centre too.", "Densities of states are of both spins, and are converged to about 5%, except beside narrow peaks and in dips. Those at the Fermi level are averaged over about 0.1 eV, so beside a steep edge they take in its tail.", "The rest of the states lies in shells that aren't named, such as most elements' outer s, or in no orbital, as between the atoms. Most metals' empty p shells aren't projected on, so their neighbours' counts and shares take in part of that weight.", "These states are calculated without spin–orbit coupling, which would split Se 4p.", "The remaining notes are on the crystal's structure and ground state.", "A non-collinear magnetic order, of which none was calculated, may be lower.", "Without a U, r²SCAN can turn an insulating sulfide or selenide with moments into a metal, as r²SCAN did GaV₄S₈ in our tests, though most such metals had no gap in HSE06 either.", "r²SCAN can give a metal moments that are too large, or that the real one lacks, and can choose the wrong order.", "r²SCAN's large moments on Cr made several metals' volumes over 5% too large in our tests."], "caution": "The crystal's structure or ground state is in some doubt; see the notes after the results.", "values": {"filled_shells": {"Cr 3d": {"electrons_per_atom": 4.8, "centre_eV": -2.23, "lower_mark_eV": -4.9, "upper_mark_eV": -0.9}, "Se 4p": {"electrons_per_atom": 4.5, "centre_eV": -2.89, "lower_mark_eV": -4.9, "upper_mark_eV": -0.8}}, "states_at_the_fermi_level_per_eV_per_atom": 0.28, "mean_states_per_eV_per_atom_in_ranges_from_the_fermi_level": {"−1.5 to 0 eV": 0.8, "−0.3 to 0 eV": 0.42, "0 to 0.3 eV": 0.22, "0 to 1.5 eV": 0.27}, "shares_at_the_fermi_level_percent": {"Se 4p": 71, "Cr 3d": 26, "the rest": 3}, "states_at_the_fermi_level_per_eV_per_atom_of_its_element": {"Cr 3d": 0.19, "Se 4p": 0.33}}, "structure": {"cell": {"a": 7.287, "c": 5.727}, "sites": [["Cr", "1a", 0, 0, 0], ["Cr", "1b", 0, 0, 0.5], ["Cr", "3e", 0.5, 0, 0], ["Se", "2d", "1/3", "2/3", 0.2325], ["Se", "6i", 0.1663, 0.8337, 0.7518]], "relaxed_in": "r²SCAN", "starting_structure": "a guess, made by putting other elements into another crystal's structure, and relaxing or resizing it with learned potentials"}, "ground_state": {"method": "r²SCAN", "program": "our DFT code", "energy_above_hull_meV_per_atom": 23, "magnetic_order": "ferrimagnetic"}, "notes_on_the_results": {"notes": ["Within 1.5 eV of the Fermi level the density of states, per eV and atom and averaged over about 0.1 eV, is highest (1.31) at −1.25 eV. Within 1.5 eV of the Fermi level it is lowest (0.023) at +0.50 eV.", "The remaining notes are on the crystal's structure and ground state.", "Another structure of this formula, one from the Materials Project in space group C2/m, lies 18 meV per atom below the crystal.", "Against the structure on which the magnetic orders were first compared, the lowest one's relaxation strains the crystal by up to 3.7%."]}, "run_times": {"this_property": ["Our DFT code, r²SCAN single point with density of states (13 atoms, 6×6×6 k-mesh, 1,452-point k-mesh for the density of states, spin-polarised): 77 s on 16 vCPUs (Intel Xeon)."]}}